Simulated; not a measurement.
{"formula": "Ba2Ag2AsP", "space_group": "P-6m2", "property": "second-order optical susceptibility", "method": {"name": "r²SCAN perturbation theory to third order, for the electrons at low frequency with the ions held, on the structure from r²SCAN+rVV10", "program": "The DFT code, with our own scripts for the figures over directions", "known_error": "The error of these figures isn't known, since our tests against measurement counted no such run."}, "notes": ["The response has local fields but no excitons, and keeps r²SCAN's own gap, which is about 0.6 eV on its k-mesh, though a mesh can miss the band edges.", "A direction in square brackets is a lattice vector's."], "caution": "Some of these results are doubtful; see the notes after them.", "values": {"powder_d_pm_per_V": null, "largest_d_with_pump_and_harmonic_polarised_alike_pm_per_V": null}, "structure": {"cell": {"a": 4.548, "c": 8.881}, "sites": [["Ba", "2g", 0, 0, 0.2468], ["Ag", "1c", "1/3", "2/3", 0], ["Ag", "1f", "2/3", "1/3", 0.5], ["As", "1d", "1/3", "2/3", 0.5], ["P", "1e", "2/3", "1/3", 0]], "relaxed_in": "r²SCAN+rVV10", "starting_structure": "a calculated one from the Open Quantum Materials Database"}, "ground_state": {"method": "r²SCAN+rVV10", "program": "dft", "energy_above_hull_meV_per_atom": 4, "magnetic_order": "none"}, "notes_on_the_results": {"notes": ["This run failed a check, so its figures are only in these notes, as calculated, and aren't given as values. In r²SCAN+rVV10 the least direct gap is only 0.58 eV, under our limit of 0.7 eV, below which a response of third order depends strongly on the gap, and may not be converged.", "d = χ⁽²⁾/2 in pm/V, with x along a and z along c: d₂₂ = +58.4, and symmetry gives the rest.", "Kurtz and Perry's root mean square over orientations, as for a powder, is 40.3 pm/V. With the pump and its harmonic polarised alike, d reaches 58.4 pm/V, along [1 −1 0].", "The electrons' refractive index at low frequency is 3.652 for light polarised across c and 2.836 along it. Miller's ratio, the powder's d over the cube of the mean susceptibility of 10.6, is 0.034 pm/V. The run bounds its own numerical error at 0.14 pm/V in an entry of d.", "The remaining notes are on the crystal's structure and ground state.", "In r²SCAN+rVV10, a gap as narrow as this crystal's is often half the real one, or less."]}, "run_times": {"this_property": ["r²SCAN DFPT Raman tensors and χ⁽²⁾ with their ground state (6 atoms, 75 k-points, 405-point k-mesh for the density and further k-points of its own for the field's response): 6.6 min on 16 vCPUs (AMD EPYC)."]}}